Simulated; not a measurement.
{"formula": "La3Pd4Si2", "space_group": "C2/m", "property": "Bader charges", "method": {"name": "r²SCAN, with Bader's analysis of the density", "program": "our DFT code", "known_error": "In our tests on over 100 crystals, our DFT code's and VASP's mean charges of an element differed by 0.01 e in the median, and by about 0.3 e at most, in perchlorates, where our DFT code's match a calculation with all the electrons."}, "notes": ["Sites are numbered by element in the order of the structure's list, and are given only where an element's atoms differ by 0.05 e or more.", "A Bader charge is not an oxidation state: in a salt it's usually smaller, and in an alloy it also counts how the atoms share the space.", "Our own script averages the atoms' charges, and gives any maximum of the density on a bond between two like atoms of a non-metal or metalloid to those atoms.", "Electrons between the atoms, as in an electride, count as an atom's unless the density has a maximum there."], "structure": {"cell": {"a": 11.229, "b": 4.288, "c": 9.016, "beta": 114.16}, "sites": [["La", "2a", 0, 0, 0], ["La", "4i", 0.3725, 0, 0.3057], ["Pd", "4i", 0.1504, 0, 0.4338], ["Pd", "4i", 0.2854, 0, 0.9265], ["Si", "4i", 0.3493, 0, 0.6939]], "relaxed_in": "r²SCAN", "starting_structure": "a calculated one from the Alexandria database"}, "values": {"mean_charges_e": {"La": 1.51, "Pd": -1.06, "Si": -0.15}, "charges_of_unlike_sites_e": {"La1": 1.57, "La2": 1.49}, "mean_basin_volumes_Å3": {"La": 22.4, "Pd": 23.6, "Si": 18.2}}, "ground_state": {"method": "r²SCAN", "program": "our DFT code", "energy_above_hull_meV_per_atom": 42, "magnetic_order": "none"}, "run_times": {"this_property": ["Our DFT code, r²SCAN single point with Bader charges (9 atoms, 480 k-points): 12 s on 16 vCPUs (AMD EPYC)."]}}